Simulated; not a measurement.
{"formula": "Sr2FeScAsO3", "space_group": "P4/nmm", "property": "Bader charges", "method": {"name": "r²SCAN, with Bader's analysis of the density", "program": "our DFT code", "known_error": "In our tests on over 100 crystals, our DFT code's and VASP's mean charges of an element differed by 0.01 e in the median, and by about 0.3 e at most, in perchlorates, where our DFT code's match a calculation with all the electrons."}, "notes": ["Sites are numbered by element in the order of the structure's list, and are given only where an element's atoms differ by 0.05 e or more.", "A Bader charge is not an oxidation state: in a salt it's usually smaller, and in an alloy it also counts how the atoms share the space.", "Our own script averages the atoms' charges, and gives any maximum of the density on a bond between two like atoms of a non-metal or metalloid to those atoms.", "The remaining notes are on the crystal's structure and ground state.", "In square sheets of Fe in tetrahedra, r²SCAN gives moments that are too large, and often a gap. Real crystals with such sheets are mostly metals, with smaller moments or, as in FeSe and LiFeAs, no magnetic order.", "r²SCAN can choose the wrong magnetic order, or give one to a crystal that really has none."], "caution": "The crystal's structure or ground state is in some doubt; see the notes after the results.", "values": {"mean_charges_e": {"Sr": 1.55, "Fe": 0.52, "Sc": 2.0, "As": -1.25, "O": -1.46}, "charges_of_unlike_sites_e": {"Sr1": 1.52, "Sr2": 1.59}, "mean_basin_volumes_Å3": {"Sr": 17.3, "Fe": 13.6, "Sc": 8.6, "As": 27.8, "O": 15.4}}, "structure": {"origin_choice": 2, "cell": {"a": 4.063, "c": 15.862}, "sites": [["Sr", "2c", 0.25, 0.25, 0.191], ["Sr", "2c", 0.25, 0.25, 0.4147], ["Fe", "2a", 0.75, 0.25, 0], ["Sc", "2c", 0.25, 0.25, 0.6907], ["As", "2c", 0.25, 0.25, 0.9126], ["O", "2c", 0.25, 0.25, 0.5661], ["O", "4f", 0.75, 0.25, 0.2889]], "relaxed_in": "r²SCAN", "starting_structure": "a calculated one from the Materials Project"}, "ground_state": {"method": "r²SCAN", "program": "our DFT code", "energy_above_hull_meV_per_atom": 0, "magnetic_order": "antiferromagnetic"}, "notes_on_the_results": {"notes": ["The remaining notes are on the crystal's structure and ground state.", "In its magnetic order, a distortion strains the crystal by up to 0.5%, which is averaged out in the structure that is given."]}, "run_times": {"this_property": ["Our DFT code, r²SCAN single point with Bader charges (32 atoms, 80 k-points, spin-polarised): 91 s on 16 vCPUs (AMD EPYC)."]}}